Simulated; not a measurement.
{"material": "amorphous Cu₆₉Hf₃₁", "nominal_atomic_percent": {"Cu": 69.0, "Hf": 31.0}, "how_its_cells_were_made": "The learned potential PET-MAD-S 1.6 cooled 6 melts of about 100 atoms (starting temperature 1700 to 2000 K) at 14 to 16 K/ps, with its pressure corrected to DFT's, to 45% of their starting temperature, and then to 300 K in a few ps. VASP, in r²SCAN at one k-point, without spin, then relaxed each glass's atoms and volume at 0 K. So fast a quench leaves more disorder than a real glass has, and the composition may really crystallise or unmix.", "cell": "Number 2 of 6. One cell's values scatter about the glass's.", "atoms_in_the_cell": {"Cu": 70, "Hf": 31}, "structure": {"method": "A learned potential's quench, relaxed in r²SCAN by VASP.", "cubic_cell_side_angstrom": 11.411, "positions_angstrom": {"Cu": [[3.95, 6.24, 0.28], [0.35, 0.31, 3.21], [7.86, 7.27, 10.45], [4.45, 4.35, 1.82], [3.53, 9.41, 8.39], [3.14, 6.21, 3.71], [2.92, 7.51, 9.84], [5.39, 10.22, 0.6], [10.45, 9.66, 11.21], [8.36, 3.85, 7.48], [2.15, 0.83, 10.42], [5.25, 2.09, 2.81], [5.14, 5.95, 6.26], [2.18, 10.21, 3.65], [4.8, 6.08, 8.68], [10.6, 3.73, 5.9], [7.03, 4.63, 5.5], [7.89, 7.25, 2.22], [3.2, 4.33, 6.98], [7.09, 0.47, 11.24], [11.17, 0.6, 9.95], [6.03, 2.37, 9.94], [9.39, 5.34, 10.89], [5.86, 7.73, 0.75], [1.94, 8.11, 4.78], [2.32, 4.25, 0.5], [1.32, 8.13, 0.17], [9.71, 1.8, 7.74], [1.62, 3.31, 5.23], [9.37, 0.36, 3.7], [3.26, 9.84, 10.86], [3.44, 1.93, 6.44], [4.84, 4.35, 10.46], [11.19, 11.24, 7.52], [5.51, 8.22, 6.98], [6.11, 8.91, 2.79], [3.47, 11.41, 1.48], [1.51, 0.37, 5.69], [9.91, 7.52, 3.9], [6.07, 10.5, 7.43], [1.39, 9.4, 6.87], [8.9, 8.31, 6.05], [8.3, 2.34, 2.65], [3.47, 2.46, 9.0], [10.17, 7.61, 9.88], [11.35, 7.38, 6.28], [0.78, 7.11, 8.58], [10.17, 9.82, 2.27], [6.62, 4.06, 3.08], [6.25, 9.82, 5.06], [6.75, 2.68, 0.86], [2.19, 3.95, 2.89], [11.4, 4.68, 1.59], [7.15, 4.81, 9.57], [7.2, 1.32, 7.91], [9.37, 3.52, 0.95], [7.76, 8.94, 8.21], [0.97, 5.18, 6.83], [8.36, 9.44, 3.78], [4.56, 10.69, 3.45], [5.38, 6.4, 2.75], [0.73, 8.39, 2.73], [1.44, 1.83, 1.37], [4.47, 8.0, 4.61], [1.75, 6.31, 1.7], [9.41, 5.84, 5.82], [2.39, 0.19, 8.03], [0.46, 5.91, 10.81], [10.72, 1.23, 5.56], [10.3, 9.0, 7.85]], "Hf": [[3.49, 8.46, 1.95], [8.37, 2.46, 5.2], [6.93, 0.08, 2.7], [0.94, 2.44, 7.71], [10.35, 7.19, 1.23], [8.61, 2.63, 9.98], [3.74, 10.28, 5.95], [1.11, 10.62, 1.02], [11.06, 9.82, 4.9], [9.07, 4.99, 3.23], [5.55, 8.42, 9.73], [11.07, 2.73, 3.36], [8.9, 10.9, 9.41], [1.02, 9.65, 9.41], [7.92, 9.44, 0.68], [7.54, 6.44, 7.69], [5.61, 3.56, 7.62], [2.91, 7.1, 6.96], [9.7, 0.74, 0.92], [0.54, 5.72, 4.21], [4.9, 0.13, 9.44], [10.48, 5.0, 8.56], [2.88, 1.41, 3.7], [4.05, 2.2, 0.35], [2.37, 4.92, 9.37], [7.03, 7.14, 4.67], [8.44, 10.95, 6.26], [6.87, 5.34, 0.69], [0.13, 3.08, 10.76], [5.71, 1.19, 5.44], [4.45, 4.03, 4.59]]}}, "density": {"method": "The volume that VASP's r²SCAN gave after the learned potential's quench.", "known_error": "Against 31 measured amorphous metals it was 3% high on average, and its root-mean-square error in a change was 9%.", "g_per_cm3": 11.2}, "resistivity": {"method": "Calculated by the Kubo–Greenwood formula, in r²SCAN without spin, by our plane-wave PAW DFT code, at 500 eV on a shifted 3×3×3 mesh. The formula's delta function is broadened to a half-width of 0.1 eV at 1/e of its height. The conductivity is averaged over the axes. The structure is VASP's relaxed one, with no thermal motion, so the temperature enters only by the Fermi function. Spin–orbit coupling, localisation beyond the cell, and a real sample's impurities, voids and surfaces are left out.", "known_error": "It narrowly missed our bar on 93 measured amorphous metals with under 40% of Mn, Fe and Co. It was about 10% low on average, and the root-mean-square error of the logarithm was 26% (32% among films), against 53% for one constant. By a split made afterwards, the 71 that are based on transition metals give 21% against 28%, with 83% of clearly different pairs in the right order, where our bar is 85%. All ten that measure over 300 µΩ cm came out at 0.4 to 0.7 of that. Only one of the 93 held nitrogen, and none was a boride or phosphide of an early transition metal.", "at_300_k_microohm_cm": 168.0, "at_other_broadenings_microohm_cm": {"0.05 eV": 171.0, "0.2 eV": 165.0, "0.4 eV": 158.0}, "notes_on_the_results": {"cautions": ["Among the checked alloys that were calculated at 100 to 200 µΩ cm, one constant did as well as this method (22%), so a small difference from another such alloy may not be real."]}}, "density_of_states": {"method": "Our sums over the same levels, in r²SCAN without spin, by our plane-wave PAW DFT code, each broadened by exp(−x²/s²) with s = 0.15 eV, and counting both spins.", "known_error": "It wasn't checked against measurements. A measured Sommerfeld coefficient is larger than the bare one, by the electrons' coupling to vibrations and spins.", "at_the_fermi_level_per_ev_and_atom": 0.55}, "run_times": ["r²SCAN ground state and Kubo–Greenwood sums in our DFT code (101 atoms): 442 s on 16 vCPUs (AMD EPYC)."]}